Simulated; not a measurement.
{"formula": "Lu3ScO6", "space_group": "R-3", "property": "point defect", "of": {"defect": "O vacancy", "site": ["O", "18f", 0.0258, 0.2112, 0.4024]}, "method": {"name": "DD-RSH-CAM supercell at one k-point, with the atoms held where r²SCAN left them after a search in PBEsol, and corrected for its size", "program": "VASP 6.6.1, with our DFT code for the band gap and the permittivities, and pydefect 0.10.1 for the correction", "known_error": "Seven anion vacancies' levels were 0.2 eV from measured ones on average."}, "notes": ["Each charge's spin was chosen at a k-point that splits degenerate levels, and in PBEsol unless another came close there, so a higher one may be the true one.", "The remaining notes are on the crystal's structure and ground state.", "The gap in r²SCAN is typically 20 to 30% too narrow, by our tests."], "caution": "Some of these results are doubtful; see the notes after them.", "values": {"host_band_gap_eV": 7.31, "stable_charges": [2, 1, 0, -1, -2], "transition_levels": [{"charges": "+2/+1", "above_valence_band_eV": 3.89, "below_conduction_band_eV": 3.42}, {"charges": "+1/0", "above_valence_band_eV": 5.0, "below_conduction_band_eV": 2.32}, {"charges": "0/-1", "above_valence_band_eV": 6.92, "below_conduction_band_eV": 0.4}, {"charges": "-1/-2", "above_valence_band_eV": 7.17, "below_conduction_band_eV": 0.15}]}, "structure": {"cell": {"a": 9.266, "c": 10.786}, "sites": [["Lu", "18f", 0.0411, 0.2666, 0.2062], ["Sc", "3a", 0, 0, 0], ["Sc", "3b", 0, 0, 0.5], ["O", "18f", 0.0258, 0.2112, 0.4024], ["O", "18f", 0.0279, 0.1865, 0.8771]], "relaxed_in": "r²SCAN", "starting_structure": "a guess, made by putting other elements into another crystal's structure, and relaxing or resizing it with learned potentials"}, "ground_state": {"method": "r²SCAN", "program": "our DFT code", "energy_above_hull_meV_per_atom": 0, "magnetic_order": "none"}, "notes_on_the_results": {"notes": ["Charges from +2 to −4 were calculated, in a supercell of 80 atoms whose images lie 10.8 Å apart. There, at one mean-value k-point, away from Γ, VASP relaxed 19 defect structures with PBEsol, and then, with r²SCAN, the best at each charge that the defect held. A relaxation stops, often at its first step in the second functional, once it is predicted to gain under 4 meV more in the first or 8 meV in the second, and that gain is counted. One that runs out of steps may have up to 50 meV left. The size correction (after Kumagai and Oba) uses a static permittivity of 11.4 to 13.1 by axis. Of two sites it is on the one that is lowest at a charge of +2, by 0.05 eV in PBEsol. Its other charges were started only there, and on another site its levels may differ.", "VASP then ran DD-RSH-CAM on seven of the defect's structures and on the perfect cell, with the atoms held. Those are the states that were stable in r²SCAN or might become so, and the hybrid hasn't tested any other charge. The valence-band top is the perfect cell's highest level, moved by r²SCAN's step from its k-point to the true top, and the gap of 7.3 eV is DD-RSH-CAM's by our DFT code. DD-RSH-CAM's share of exact exchange falls from 100% at short range to 25% at long range, which is the inverse of the crystal's electronic permittivity, and is half way between at 0.3 Å.", "As the Fermi level rises through the gap, the defect's charge goes from +2 to +1, then 0, then −1, then −2. (+2/+1) lies 3.89 eV above the valence-band top and 3.42 eV below the conduction-band bottom. (+1/0) lies 5.00 eV above the valence-band top and 2.32 eV below the conduction-band bottom. (0/−1) lies 6.92 eV above the valence-band top and 0.40 eV below the conduction-band bottom. (−1/−2) lies 7.17 eV above the valence-band top and 0.15 eV below the conduction-band bottom.", "Counting from the valence-band top, the study from r²SCAN's energies, in HSE06's gap of 6.0 eV, has (+2/+1) at 2.92 eV; (+1/0) at 3.96 eV; (0/−1) at 5.61 eV; (−1/−2) at 5.90 eV. That puts (+2/+1) 3.03 eV, (+1/0) 1.99 eV, (0/−1) 0.34 eV and (−1/−2) 0.05 eV below HSE06's conduction-band bottom.", "At a charge of +2, its nearest Sc (at first 2.13 Å away) moves about 0.25 Å outwards, and its 3 nearest Lu (at first 2.16 to 2.29 Å away) move about 0.25 Å outwards. At a charge of +1, with one unpaired electron and 66% of the atoms' spin on three Lu and one Sc, its nearest Sc (at first 2.13 Å away) moves about 0.1 Å outwards, and its 3 nearest Lu (at first 2.16 to 2.29 Å away) move about 0.1 Å outwards. At a charge of 0, its nearest Sc (at first 2.13 Å away) moves by under 0.05 Å on average, and its 3 nearest Lu (at first 2.16 to 2.29 Å away) move by under 0.05 Å on average. At a charge of −1, with one unpaired electron and 50% of the atoms' spin on one Sc and one Lu, its nearest Sc (at first 2.13 Å away) moves about 0.1 Å inwards, and its 3 nearest Lu (at first 2.16 to 2.29 Å away) move about 0.05 Å inwards. At a charge of −2, with two unpaired electrons and 52% of the atoms' spin on one Sc and one Lu, its nearest Sc (at first 2.13 Å away) moves about 0.2 Å inwards, and its 3 nearest Lu (at first 2.16 to 2.29 Å away) move about 0.05 Å inwards.", "That near the conduction-band bottom, and at so high a charge, (−1/−2) may not lie in the gap at all, given the error of the correction for the cell's size.", "In r²SCAN another spin lay about as low at a charge of −2. The hybrid wasn't run with that spin, so such a charge may be more stable than it seems here.", "In the study in r²SCAN, the last electron at a charge of −1 and −2 is bound hardly more deeply, if at all, than one that traps itself in the perfect crystal, which gains 0.33 eV with its self-interaction avoided. So it may belong or pass to the host, and those charges may not be stable. In our tests on nine oxides of Zn, Cd or main-group metals, DD-RSH-CAM's gap was always wider than the measured one, by 0.7 eV on average. So this gap may be too wide, and levels may lie nearer one edge or both than is given."]}, "run_times": {"this_property": ["Our DFT code, r²SCAN DFPT permittivity and Born charges with their ground state (20 atoms, 54 k-points, further k-points of its own for the field's response): 14 s on 16 vCPUs (AMD EPYC).", "Our DFT code, RPA@r²SCAN dielectric matrix at one q-point with its ground state (20 atoms, 4 k-points, 1,115 empty bands, 150 eV screening cutoff): 56 s on 16 vCPUs (Intel Xeon).", "Our DFT code, DD-RSH-CAM single point (20 atoms, 3×3×3 k-mesh): 51 s on 16 vCPUs (AMD EPYC).", "Our DFT code, r²SCAN single point (20 atoms, 54 k-points): 12 s on 4 vCPUs (AMD EPYC).", "Our DFT code, HSE06 single point (20 atoms, 3×3×3 k-mesh): 44 s on 16 vCPUs (AMD EPYC).", "Our DFT code, r²SCAN single point with band energies (20 atoms, 81 k-points, bands at 4 k-points): 15 s on 4 vCPUs (AMD EPYC).", "Our DFT code, r²SCAN DFPT Γ-point phonons, permittivity and Born charges with their ground state (20 atoms, 54 k-points, further k-points of its own for the field's response): 61 s on 16 vCPUs (AMD EPYC).", "pydefect, finite-size charge corrections, 30 runs: 2 to 3 s each on 4 vCPUs, summing to 65 s.", "Its runs, timed or not, include those on the perfect crystal, and the semilocal search for the defect's structures."]}}